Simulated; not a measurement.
{"formula": "V3Mn2Ni", "space_group": "P4/mmm", "property": "magnetic ordering temperature, exchange couplings and magnons", "method": {"name": "r²SCAN linear response, with a classical Monte Carlo", "program": "The DFT code and UppASD 6.0.2"}, "notes": ["The spins are turned slightly, with all the electrons free to relax, and the energy is mapped on E = −Σ J e·e over pairs of unit vectors, so a positive J favours parallel spins.", "The Curie–Weiss temperature is much rougher than an ordering temperature, and can have the wrong sign where couplings compete.", "A coupling's neighbours are the number of such pairs that an atom of its first site has, on average.", "An element's sites are numbered as they come in the structure.", "The remaining notes are on the crystal's structure and ground state.", "r²SCAN can give a metal moments that are too large, or that the real one lacks, and can choose the wrong order.", "r²SCAN's large moments on V made several metals' volumes over 5% too large in our tests."], "caution": "Some of these results are doubtful; see the notes after them.", "structure": {"cell": {"a": 2.965, "c": 8.735}, "sites": [["V", "1a", 0, 0, 0], ["V", "2g", 0, 0, 0.3354], ["Mn", "2h", 0.5, 0.5, 0.1689], ["Ni", "1d", 0.5, 0.5, 0.5]], "relaxed_in": "r²SCAN", "starting_structure": "a calculated one from the Alexandria database"}, "values": {"curie_temperature_K": 2090, "mean_field_temperature_K": 3090, "curie_weiss_temperature_K": -4740, "model_keeps_the_order": true, "magnon_bandwidth_meV": 888, "spin_wave_stiffness_meV_Å2": 4480, "exchange_stiffness_pJ_per_m": 43, "mean_spins_with_what_they_induce_μB": {"V1": 2.04, "V2": 2.33, "Mn": 2.43}, "chief_couplings": [{"pair": "V2–Mn", "distance_Å": 2.55, "neighbours": 4, "spins": "opposed", "J_meV": -127.7}, {"pair": "V1–Mn", "distance_Å": 2.56, "neighbours": 8, "spins": "opposed", "J_meV": -148.5}, {"pair": "V2–V2", "distance_Å": 2.88, "neighbours": 1, "spins": "parallel", "J_meV": 9.6}, {"pair": "V2–V2", "distance_Å": 2.96, "neighbours": 4, "spins": "parallel", "J_meV": -26.0}, {"pair": "V2–V2", "distance_Å": 5.08, "neighbours": 4, "spins": "parallel", "J_meV": 22.7}, {"pair": "V1–V2", "distance_Å": 2.93, "neighbours": 2, "spins": "parallel", "J_meV": -58.4}, {"pair": "Mn–Mn", "distance_Å": 2.96, "neighbours": 5, "spins": "parallel", "J_meV": -28.4}, {"pair": "Mn–Mn", "distance_Å": 4.19, "neighbours": 8, "spins": "parallel", "J_meV": -19.9}, {"pair": "V1–V1", "distance_Å": 2.96, "neighbours": 4, "spins": "parallel", "J_meV": -39.4}]}, "ground_state": {"method": "r²SCAN", "program": "dft", "energy_above_hull_meV_per_atom": 88, "magnetic_order": "ferrimagnetic"}, "notes_on_the_results": {"notes": ["Its ordering temperature is far above any that has been measured, so it is probably much too high.", "In this calculation it is a metal. The moment on Ni (0.64 μB) counts as induced, and not as a spin. Induced moments are by Hirshfeld's partitioning.", "All of one atom's couplings add up to: V1 +941, V2 +501, Mn +887 meV. In such a sum each counts as positive where it favours this order. The model fades them out between 12 and 24 Å, and each sum is of the faded ones, though the chief couplings are given whole. In the model, parallel spins lie 994 meV per spin above this order, with the structure held.", "In the model this order is stable against every small turn, so no spiral, canting or other order lies lower.", "Couplings that oppose this order cancel 33% of those that favour it. The Monte Carlo's figure is sensitive to errors in that share. In a ferrimagnet the Curie–Weiss temperature describes only the susceptibility far above the transition, and says little about the transition itself.", "The magnons are from linear spin-wave theory without anisotropy. Their stiffness is the geometric mean of three principal values that run from 3700 to 4900 meV Å². The higher magnons would be broadened by the electrons' spin flips.", "The response is on a k-mesh of 1,152 points, with a smearing of 0.1 eV.", "A metal's distant couplings converge slowly. In our test on 142 metals of up to 16 atoms, by the force theorem, a k-mesh 1.5 times as fine, with the couplings faded out by 36 Å, changed the mean-field temperature by a median 1%. It changed those stiffnesses and magnon speeds that we would give as values by a median 3%, and one in ten by over 14%, and it reversed the order's stability against small turns in 9 of the metals."]}, "run_times": {"this_property": ["r²SCAN single point (6 atoms, 243 k-points, spin-polarised, light settings): 8 s on 4 vCPUs (Intel Xeon).", "r²SCAN single point with exchange couplings (6 atoms, 1,152 k-points, spin-polarised): 8.9 min on 4 vCPUs (Intel Xeon).", "UppASD, classical Heisenberg Monte Carlo temperature scan with the model's ground state and spin waves (5 spins and 9,484 couplings per cell, supercells of some thousands of spins): 18 min on 4 vCPUs (AMD EPYC).", "Together these used 1.8 vCPU-hours."]}}